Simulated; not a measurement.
{"formula": "Pb2HgO2Cl2", "space_group": "C2/m", "property": "electronic permittivity and Born charges", "method": {"name": "HSE06 perturbation theory, with the ions held, on the structure from r²SCAN+rVV10", "program": "dft", "known_error": "In our tests of HSE06 on 19 crystals without moments, the electronic permittivity was typically 2% from the measured one, and at worst 35% too low."}, "notes": ["The indices and the reflectance, at normal incidence, hold well below the gap and above the vibrations, and the polarisability is by Clausius and Mossotti's relation. A single permittivity is a mean over directions, and the single index and the reflectance follow from the mean electronic permittivity. The principal indices are listed lowest first, and the birefringence is their spread.", "Tensors have x along a and y in the plane of a and b, and a Born tensor is that of the atom at its site's listed position, with a row for each direction of the field.", "The structure's stability wasn't tested in HSE06.", "The values leave out spin–orbit coupling.", "The remaining notes are on the crystal's structure and ground state.", "The gap in r²SCAN+rVV10 is typically 20 to 30% too narrow, by our tests.", "With spin–orbit coupling a gap in r²SCAN+rVV10 is usually too narrow, so it needn't be nearer the real one than the gap without."], "values": {"electronic_permittivity": 4.72, "refractive_index": 2.17, "principal_refractive_indices": [2.138, 2.184, 2.196], "birefringence": 0.058, "reflectance_below_the_gap": 0.137, "electronic_polarisability_Å3_per_formula_unit": 19.9, "electronic_permittivity_tensor": [[4.81, 0, -0.05], [0, 4.77, 0], [-0.05, 0, 4.58]], "born_charges_e": [{"site": "Pb", "mean": 3.24, "tensor": [[2.71, 0, -0.14], [0, 3.7, 0], [-0.2, 0, 3.3]]}, {"site": "Hg", "mean": 2.16, "tensor": [[3.21, 0, 0.02], [0, 1.47, 0], [0.09, 0, 1.79]]}, {"site": "O", "mean": -2.46, "tensor": [[-2.38, 0, -0.07], [0, -2.62, 0], [0.01, 0, -2.38]]}, {"site": "Cl", "mean": -1.85, "tensor": [[-1.94, 0, 0.2], [0, -1.81, 0], [0.15, 0, -1.81]]}]}, "structure": {"cell": {"a": 11.723, "b": 3.907, "c": 7.841, "beta": 123.06}, "sites": [["Pb", "4i", 0.18, 0, 0.753], ["Hg", "2a", 0, 0, 0], ["O", "4i", 0.1933, 0, 0.0653], ["Cl", "4i", 0.4314, 0, 0.662]], "relaxed_in": "r²SCAN+rVV10", "starting_structure": "a calculated one from the Materials Project"}, "ground_state": {"method": "r²SCAN+rVV10", "program": "dft", "energy_above_hull_meV_per_atom": 0, "magnetic_order": "none"}, "notes_on_the_results": {"notes": ["Light that passes straight through the layers has indices of 2.184 and 2.194, which differ by 0.009."]}, "run_times": {"this_property": ["HSE06 single point (7 atoms, 36 k-points): 11 s on 16 vCPUs (AMD EPYC).", "HSE06 DFPT permittivity and Born charges with their ground state (7 atoms, 36 k-points, further k-points of its own for the field's response): 40 s on 16 vCPUs (AMD EPYC).", "Together these used 14 vCPU-minutes."]}}